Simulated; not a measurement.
{"formula": "Nb4C2SbAs", "space_group": "P-6m2", "property": "plasma frequency and Fermi velocity", "method": {"name": "r²SCAN", "program": "The DFT code and BoltzTraP2 26.3.1", "known_error": "In our tests on 28 metals, its plasma frequencies missed the measured ones by 13% in the median and were mostly too high, most of all in the magnets Fe and FeSn, at 1.7 and 2.6 times the measured."}, "notes": ["BoltzTraP2 interpolated the bands from 375 irreducible k-points. The sums over the Fermi surface are at 300 K, without spin–orbit coupling. The plasma frequency is Drude's, unscreened. All electrons are taken to have one mean free path λ, which isn't calculated. Correlations that make electrons heavier are left out."], "structure": {"cell": {"a": 3.352, "c": 12.457}, "sites": [["Nb", "2g", 0, 0, 0.3527], ["Nb", "2h", "1/3", "2/3", 0.1742], ["C", "2i", "2/3", "1/3", 0.2606], ["Sb", "1a", 0, 0, 0], ["As", "1d", "1/3", "2/3", 0.5]], "relaxed_in": "r²SCAN", "starting_structure": "a calculated one from the Open Quantum Materials Database"}, "values": {"plasma_frequency_eV": 4.53, "rms_fermi_velocity_1e5_m_per_s": 4.97, "resistivity_times_mean_free_path_1e-16_ohm_m2": 13.5, "lowest_plasma_frequency_eV": 4.45, "highest_plasma_frequency_eV": 4.7, "resistivity_times_mean_free_path_along_best_axis_1e-16_ohm_m2": 13.1, "resistivity_times_mean_free_path_along_worst_axis_1e-16_ohm_m2": 13.7}, "ground_state": {"method": "r²SCAN", "program": "dft", "energy_above_hull_meV_per_atom": 35, "magnetic_order": "none"}, "notes_on_the_results": {"notes": ["The plasma frequency is 4.45 eV in the ab plane and 4.70 along c, with a root mean square of 4.53. On their own k-mesh, these sums have 0.48 states per eV and atom at the Fermi level.", "The resistivity times λ is 13.7 × 10⁻¹⁶ Ω m² in the ab plane and 13.1 along c, with a harmonic mean of 13.5."]}, "run_times": {"this_property": ["r²SCAN single point with band energies, 2 runs (8 atoms, 576 k-points): 16 s (bands at 72 k-points) and 27 s (bands at 176 k-points) on 4 vCPUs (AMD EPYC).", "r²SCAN single point with band energies, 3 runs (8 atoms, 576 k-points): from 12 s (bands at 375 k-points) to 15 s (bands at 320 k-points) on 16 vCPUs (AMD EPYC), summing to 39 s.", "BoltzTraP2, band interpolation and Boltzmann transport, 3 runs (8 atoms, 5 bands): from 7 s (176 irreducible k-points) to 8 s (72 irreducible k-points) on 4 vCPUs (AMD EPYC), summing to 22 s.", "Together these used 15 vCPU-minutes."]}}